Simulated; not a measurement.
{"fragment": "Al(CH3CH(CH2)CH3)3I", "formula": "AlC12H27I", "abbreviations": {"CH3CH(CH2)CH3": "isobutyl, C4H9"}, "face": "Al₃Ti(110)", "about": "Part of a network of reactions for the thermal atomic layer deposition of Al3Ti on itself. The slab was cut from the crystal at rev-vdW-DF2's lattice (a = 3.833, c = 8.610 Å), and is 8.1 Å thick, with its lowest 57% of atoms held and Al outermost. In rev-vdW-DF2 it had the lowest surface energy of 23 endings of 9 low-index faces that aren't polar, each in its smallest cell, at chemical potentials midway between those of the film's equilibria with its two neighbouring solids. In rev-vdW-DF2's tests of this slab with Cl, CO and an adatom, a finer k-mesh than the energies' moved an energy of adsorption by up to 0.03 eV (1.9%), a wider cell (where the site was the same) by 0.007 eV (0.5%), and more held layers by 0.07 eV (4.5%), where the percentages are of those energies' mean size.", "method": "Plane-wave PAW DFT. rev-vdW-DF2 made the structures and vibrations, from starts that learned potentials proposed, and r²SCAN+rVV10, optB88-vdW and RPBE are single points on those structures. optB88-vdW is close kin to rev-vdW-DF2, so their agreement shows little, and RPBE has no dispersion, so it binds large fragments too weakly. A star marks what is adsorbed. Each fragment is alone in its cell on a clean face, where a film that grows is crowded and rough. Energies are electronic, with no zero-point energy unless they say so. The slab is Al88Ti24, with its lowest 64 atoms held, in a cell of 1.87 nm² by 30 Å, with a dipole correction. Its k-mesh is 2×2 shifted for structures and 2×2 shifted for energies, which are extrapolated from a Gaussian smearing of 0.2 eV. Each energy had a search for lower electronic states. rev-vdW-DF2's also tested for a magnet, and the other methods have spin only where it found one. Free molecules and solids were relaxed in rev-vdW-DF2 too, in cells and meshes of their own, and each method has one cutoff for them and the slab. Atoms count as bonded within 1.22 times the sum of their covalent radii plus 0.1 Å, and hollows of different stacking aren't told apart. Wavenumbers are with the slab held still, so by the reduced mass the stretch of a bond to one of its atoms is too low, by up to about half where that atom is much the lighter.", "search": "The learned potential PET-MAD relaxed 112 starts, which were made by docking it at random sites. It then tried 96 changes to the lowest. Another learned potential relaxed 144 more starts. DFT relaxed 4 of the proposed structures.", "known_errors": ["Against 9 binding energies of H, O and small molecules on Ru, Rh and Ir, derived from measurements, the mean absolute error was 0.33 eV (29% of the mean size) in rev-vdW-DF2, 0.49 (43%) in r²SCAN+rVV10, 0.33 (29%) in optB88-vdW and 0.29 (25%) in RPBE. In rev-vdW-DF2, all of them were too strong. RPBE's error is mostly that of NH₃ and two alkanes, which it binds too weakly or not at all. In rev-vdW-DF2, 7 differences between them of over 0.2 eV (0.61 on average) were 25% off, and 100% had the right sign. So rev-vdW-DF2 missed our pass mark (0.2 eV and 25%, with differences under 50% off and 85% right in sign). Trends between faces are barely tested. No measured case had a halogen, a precursor or a large ligand, or was on Mo or a compound.", "In all 26 whole reactions that were checked against tabulated enthalpies (of metal halides, carbonyls and RuO₄), all four methods put the way from the gaseous precursor to the film too far uphill, by a mean 1.6 to 1.9 eV a molecule (47% to 57% of the mean size). Their spread doesn't show this error, and how it's shared among the steps is unknown.", "A random 75 early fragments were searched again, about three times as hard and from another seed. In rev-vdW-DF2 that found a state over 0.1 eV lower (3% of a mean formation energy) in 6 of them, by at most 0.8 eV. The larger ones among them had had about 50 to 65 starts on PET-MAD, where later ones have 112."], "first_starts_that_became_something_else_on_PET-MAD": {"Al(CH3CH(CH2)CH3)3* + I*": 18, "Al(CH3CH(CH2)CH3)* + 2 CH3CH(CH2)CH3* + I*": 5, "Al(CH3CH(CH2)CH3)2* + CH3CH(CH2)CH3* + I*": 4, "Al(CH3CH(CH2)CH3)2I* + CH3CH(CH2)CH3*": 2}, "formation_energy_eV": {"reaction": "Al(solid) + 12 CH4(g) + HI(g) → Al(CH3CH(CH2)CH3)3I* + 11 H2(g)", "rev-vdW-DF2": 5.23, "r²SCAN+rVV10": 6.16, "optB88-vdW": 4.74, "RPBE": 8.78, "range": "4.04 eV, 65% of their mean size (1.42 eV without RPBE)", "signs": "agree"}, "in_rev-vdW-DF2": {"bonded": "I to 1 Al", "bonds_to_the_slab_Å": {"I41–Al(s)": [2.74]}, "own_bonds_Å": {"Al1–C2": 1.99, "C2–C5": 1.54, "C5–C7": 1.53, "C5–C11": 1.53, "Al1–C15": 2.0, "C15–C18": 1.54, "C18–C20": 1.53, "C18–C24": 1.53, "Al1–C28": 2.04, "C28–C31": 1.53, "C31–C33": 1.53, "C31–C37": 1.53, "Al1–I41": 2.88}, "bader_charge_e": -0.85, "bader_charges_e": {"Al1": 2.21, "C2": -0.66, "C5": 0.09, "C7": 0.03, "C11": 0.02, "C15": -0.66, "C18": 0.09, "C20": 0.02, "C24": 0.01, "C28": -0.64, "C31": 0.08, "C33": 0.02, "C37": 0.02, "I41": -0.72}, "work_function_eV": {"clean": 4.31, "with_it": 4.52}, "largest_move_of_a_slab_atom_Å": 0.15, "poses_and_their_eV_above_it_on_the_structures_mesh": [["I to 1 Al", 0.0], ["I to 1 Al", 0.09]], "structure_Å": "Al1 0.00 0.00 3.89; C2 0.49 0.07 5.82; H3 1.59 0.04 5.94; H4 0.19 1.08 6.17; C5 -0.16 -0.98 6.73; H6 0.26 -1.97 6.47; C7 0.16 -0.72 8.21; H8 -0.26 0.25 8.53; H9 -0.27 -1.50 8.86; H10 1.24 -0.69 8.38; C11 -1.68 -1.05 6.52; H12 -2.15 -1.80 7.18; H13 -1.94 -1.32 5.48; H14 -2.14 -0.07 6.73; C15 -1.59 1.01 3.23; H16 -2.39 0.25 3.11; H17 -1.38 1.37 2.19; C18 -2.13 2.19 4.06; H19 -2.29 1.84 5.10; C20 -1.14 3.35 4.10; H21 -0.94 3.72 3.08; H22 -0.18 3.06 4.54; H23 -1.54 4.20 4.68; C24 -3.49 2.67 3.53; H25 -3.39 3.04 2.50; H26 -3.90 3.49 4.14; H27 -4.23 1.85 3.52; C28 0.18 -1.67 2.73; H29 0.65 -1.17 1.86; H30 -0.88 -1.92 2.48; C31 0.96 -2.92 3.12; H32 1.18 -3.52 2.18; C33 0.12 -3.87 3.99; H34 -0.80 -4.17 3.46; H35 -0.17 -3.37 4.93; H36 0.69 -4.78 4.24; C37 2.32 -2.61 3.74; H38 2.20 -2.09 4.70; H39 2.91 -1.96 3.08; H40 2.89 -3.53 3.91; I41 2.27 1.46 2.88; Al(s) 2.11 1.42 0.15"}, "run_times": ["a search for a fragment's poses with the learned potential PET-MAD (153 atoms): 1,947 s on 16 vCPUs (AMD EPYC).", "relaxations with a learned potential, and not DFT (153 atoms): 35 s on one shared H100.", "rev-vdW-DF2 relaxation of a slab, 5 runs (112 to 153 atoms): 39 to 488 s each on 16 vCPUs (AMD EPYC, Intel Xeon).", "rev-vdW-DF2 single point on a slab, with a search for lower electronic states, 3 runs (112 to 153 atoms): 28 to 486 s each on 16 vCPUs (AMD EPYC, Intel Xeon).", "r²SCAN+rVV10 single point on a slab, with a search for lower electronic states, 2 runs (112 to 153 atoms): 76 to 137 s each on 16 vCPUs (AMD EPYC).", "optB88-vdW single point on a slab, with a search for lower electronic states, 2 runs (112 to 153 atoms): 32 to 72 s each on 16 vCPUs (AMD EPYC, Intel Xeon).", "RPBE single point on a slab, with a search for lower electronic states, 2 runs (112 to 153 atoms): 31 to 38 s each on 16 vCPUs (AMD EPYC).", "rev-vdW-DF2 force constants of an adsorbate by finite differences in the DFT code, 7 runs (153 atoms): 825 to 3,704 s each on 16 vCPUs (AMD EPYC, Intel Xeon)."]}